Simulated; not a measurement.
{"formula": "OsSi", "space_group": "P2_13", "property": "relaxed structure and ground state", "method": {"name": "r²SCAN", "program": "dft", "spin_orbit_shift_from": {"band gap": "r²SCAN+SOC", "formation energy": "r²SCAN+SOC"}, "in_general": "The crystal is relaxed with density functional theory in a plane-wave PAW code, using r²SCAN, a meta-GGA functional, with spin. DFT starts from a learned potential's guess (PET-MAD or PET-OMat) where that lies near the starting structure, and from the starting structure too where the guess goes far. A few collinear magnetic orders are tried wherever a moment survives, and the relaxation keeps the starting symmetry unless such an order lowers it. All this is at 0 K, for perfectly ordered crystals, without zero-point energy, spin–orbit coupling, a Hubbard U or long-range dispersion forces."}, "values": {"volume_Å3_per_atom": 13.46, "density_g_per_cm3": 13.46, "formation_energy_eV_per_atom": -0.376, "cohesive_energy_eV_per_atom": 6.77, "band_gap_eV": 0.61, "least_direct_gap_eV": 0.67, "formation_energy_with_spin_orbit_eV_per_atom": -0.336, "band_gap_with_spin_orbit_eV": 0.29, "magnetic_order": "none"}, "structure": {"cell": {"a": 4.758}, "sites": [["Os", "4a", 0.1264, 0.1264, 0.1264], ["Si", "4a", 0.4145, 0.4145, 0.4145]], "relaxed_in": "r²SCAN", "starting_structure": "a measured one from the Crystallography Open Database", "before_relaxation": {"space_group": "P2_13", "cell": {"a": 4.729}, "sites": [["Os", "4a", 0.11, 0.11, 0.11], ["Si", "4a", 0.41, 0.41, 0.41]]}}, "measured": ["Measured at an unlisted temperature: a = 4.729 Å (Korst et al., Journal of Physical Chemistry 61, 1541, 1957; COD 1527671). The relaxed volume is 1.9% larger. In the measured cell, the relaxed fractional coordinates put every atom within 0.14 Å of its measured place."], "notes_on_the_results": {"notes": ["Relaxed OsSi: space group P2_13, 8 atoms in the primitive cell, 13.46 Å³ per atom, 13.46 g/cm³", "Neighbours: Os has 7 Si (1 at 2.37, 3 at 2.41 and 3 at 2.77 Å) and 6 Os at 2.91 Å. Si has 7 Os (1 at 2.37, 3 at 2.41 and 3 at 2.77 Å). The shortest Si–Si distance is 2.96 Å.", "Formation energy: −0.376 eV per atom, from hcp Os (space group P6_3/mmc) and Si (space group Fd-3m).", "Cohesive energy: 6.77 eV per atom, from free atoms. The elements' own are Os 8.12, Si 4.67. The calculated values leave out spin–orbit coupling, which lowers the cohesive energy of this crystal by 0.21 eV per atom, to 6.56. That estimate combines the change in its formation energy with those in the elements' own cohesive energies.", "Magnetism: no moments survive from a start with parallel spins.", "Band gap (r²SCAN): 0.61 eV, indirect, from a point near k = (0.29, 0, 0) to a point near k = (0.4, 0.04, 0). At their nearest, the two edges' k-points lie 0.15 Å⁻¹ apart. The least direct gap is 0.67 eV, at a point near k = (0.35, 0, 0). Here k is in the reciprocal axes of the conventional cell.", "Band gap in r²SCAN, with spin–orbit coupling: 0.29 eV, against 0.61 eV without it. With it the least direct gap is 0.36 eV.", "In r²SCAN the coupling raises the formation energy by 0.040 eV per atom, to −0.336."]}, "run_times": {"this_calculation": ["r²SCAN single point, 3 runs (8 atoms): from 3 s (108 k-points) to 10 s (5×5×5 k-mesh, spin-polarised) on 4 vCPUs, summing to 22 s.", "r²SCAN relaxation (8 atoms, 250 k-points, 5 steps): 25 s on 4 vCPUs (Intel Xeon).", "r²SCAN single point with band energies, 3 runs (8 atoms, 250 k-points): from 4 s (bands at 7 k-points) to 11 s (bands at 15 k-points) on 4 vCPUs, summing to 25 s.", "r²SCAN+SOC single point with band energies (8 atoms, 108 k-points, bands at 13 k-points): 34 s on 4 vCPUs (Intel Xeon).", "r²SCAN+SOC single point with band energies (8 atoms, 108 k-points, with a search for the band edges over many further k-points): 30 s on 16 vCPUs (AMD EPYC).", "Together these used 15 vCPU-minutes."]}}